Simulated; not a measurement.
{"material": "amorphous Y₀.₈Zr₀.₂O₀.₉₇N₀.₄₂ on GaN", "family": "amorphous insulators on GaN and silicon carbide", "design": {"channel": "GaN", "host": "Y", "guest": "Zr", "share": 0.2, "nitrogen": 0.3}, "what": "one periodic stack of amorphous Y₀.₈Zr₀.₂O₀.₉₇N₀.₄₂ and GaN(0001), with two interfaces", "formula": "Ga120Y36Zr9H18N142O48", "method": "Quenched from the melt with the learned potential PET-MAD, and partly relaxed in r²SCAN with the channel's inner planes held. The barriers use this stack's line-up, HSE06 edges for the channel, and dielectric-dependent PBE0 edges for the vibrating glass. The channel is two mirrored halves, whose backs are capped with hydrogen and face each other across a gap.", "check_against_measurements": {"summary": "Barriers for holes were compared with 18 photoemission values from three groups, mostly of simple oxides on GaN. A change of insulator within one group's values was 0.63 eV off, against 1.03 eV for predicting no change, but among the metal oxides alone it was hardly better than predicting no change. Barriers for electrons failed the same check (1.6 eV off, no better than no change), and oxynitrides, the interface's own dipole and the other properties are unchecked.", "properties": {"barrier for holes": {"bar": "missed, with an error in a change of 0.63 eV, where 0.5 was allowed and predicting no change gives 1.03", "least_change_taken_as_resolved": "0.65 eV"}}, "failed": {"barrier for electrons": "an error in a change of 1.63 eV, against a bar of 0.50 and 1.60 for predicting no change"}}, "known_limit": "Against 12 measured cases on GaN and SiC, ten of this method's conduction edges were within about 0.8 eV, as often high as low. MgO's was about 3 eV too low, and that of an oxide of Al and Ti 1.5 eV too high. So a change in the barrier for electrons between insulators was no better than predicting none.", "caveats": ["By our own rule, a cell is partly crystallised if its cations' strongest Bragg peak is over half a perfect crystal's. Glassy ones have 0.15 to 0.4 of it, and some lie between.", "The hybrid's gaps of these glasses can miss those of real films by about 2 eV either way. Silica's is 9.9 eV against a measured 8.9 (Afanas'ev and Stesmans, 2000), and MgO's barriers on GaN are 2.3 eV for holes and 0.1 for electrons, against a measured 1.2 and 2.8 (Supardan and colleagues, 2019)."], "quench_ps": 13.8, "partly_crystallised": false, "strongest_bragg_peak_of_the_cations": 0.247, "barriers_ev": {"electrons": 0.795, "holes": -0.173}, "r2scan_gap_at_one_k_point_ev": 1.579, "largest_force_left_ev_angstrom": 0.347, "structure_from_learned_potential": {"lattice_angstrom": [[9.567, 5.524, 0.0], [-9.567, 5.524, 0.0], [0.0, 0.0, 47.941]], "sites_fractional": [["Ga", 0.0016, 0.4957, 0.5881], ["Ga", 0.155, 0.8233, 0.5889], ["Ga", 0.9966, 0.9993, 0.589], ["Ga", 0.1692, 0.3326, 0.5756], ["Ga", 0.3328, 0.6705, 0.5862], ["Ga", 0.329, 0.1611, 0.5883], ["Ga", 0.4983, 0.5023, 0.5846], ["Ga", 0.6689, 0.8332, 0.5863], ["Ga", 0.5027, 0.9968, 0.5835], ["Ga", 0.669, 0.3275, 0.5826], ["Ga", 0.8246, 0.6489, 0.586], ["Ga", 0.8293, 0.1593, 0.5801], ["N", 0.1634, 0.6635, 0.5726], ["N", 0.3286, 0.9945, 0.5739], ["N", 0.1656, 0.1618, 0.5726], ["N", 0.3334, 0.5031, 0.5712], ["N", 0.5015, 0.8297, 0.5714], ["N", 0.4968, 0.3307, 0.5732], ["N", 0.666, 0.6645, 0.5723], ["N", 0.8346, 0.9933, 0.5709], ["N", 0.6641, 0.1617, 0.5693], ["N", 0.8372, 0.4928, 0.5711], ["N", 0.9918, 0.8284, 0.5742], ["N", 0.0007, 0.331, 0.5707], ["Ga", 0.166, 0.6668, 0.532], ["Ga", 0.3319, 0.9984, 0.5322], ["Ga", 0.1662, 0.1624, 0.5306], ["Ga", 0.3361, 0.5036, 0.5299], ["Ga", 0.5007, 0.8329, 0.531], ["Ga", 0.4989, 0.3325, 0.5317], ["Ga", 0.6677, 0.6674, 0.5314], ["Ga", 0.8337, 0.9973, 0.5308], ["Ga", 0.6654, 0.1659, 0.5295], ["Ga", 0.8347, 0.5, 0.5309], ["Ga", 0.999, 0.8325, 0.5326], ["Ga", 0.9984, 0.3345, 0.5296], ["N", 0.0, 0.5, 0.5177], ["N", 0.1667, 0.8333, 0.5177], ["N", 0.0, 0.0, 0.5177], ["N", 0.1667, 0.3333, 0.5177], ["N", 0.3333, 0.6667, 0.5177], ["N", 0.3333, 0.1667, 0.5177], ["N", 0.5, 0.5, 0.5177], ["N", 0.6667, 0.8333, 0.5177], ["N", 0.5, 0.0, 0.5177], ["N", 0.6667, 0.3333, 0.5177], ["N", 0.8333, 0.6667, 0.5177], ["N", 0.8333, 0.1667, 0.5177], ["Ga", 0.0, 0.5, 0.4769], ["Ga", 0.1667, 0.8333, 0.4769], ["Ga", 0.0, 0.0, 0.4769], ["Ga", 0.1667, 0.3333, 0.4769], ["Ga", 0.3333, 0.6667, 0.4769], ["Ga", 0.3333, 0.1667, 0.4769], ["Ga", 0.5, 0.5, 0.4769], ["Ga", 0.6667, 0.8333, 0.4769], ["Ga", 0.5, 0.0, 0.4769], ["Ga", 0.6667, 0.3333, 0.4769], ["Ga", 0.8333, 0.6667, 0.4769], ["Ga", 0.8333, 0.1667, 0.4769], ["N", 0.1667, 0.6667, 0.4636], ["N", 0.3333, 1.0, 0.4636], ["N", 0.1667, 0.1667, 0.4636], ["N", 0.3333, 0.5, 0.4636], ["N", 0.5, 0.8333, 0.4636], ["N", 0.5, 0.3333, 0.4636], ["N", 0.6667, 0.6667, 0.4636], ["N", 0.8333, 1.0, 0.4636], ["N", 0.6667, 0.1667, 0.4636], ["N", 0.8333, 0.5, 0.4636], ["N", 0.0, 0.8333, 0.4636], ["N", 1.0, 0.3333, 0.4636], ["Ga", 0.1667, 0.6667, 0.4227], ["Ga", 0.3333, 1.0, 0.4227], ["Ga", 0.1667, 0.1667, 0.4227], ["Ga", 0.3333, 0.5, 0.4227], ["Ga", 0.5, 0.8333, 0.4227], ["Ga", 0.5, 0.3333, 0.4227], ["Ga", 0.6667, 0.6667, 0.4227], ["Ga", 0.8333, 1.0, 0.4227], ["Ga", 0.6667, 0.1667, 0.4227], ["Ga", 0.8333, 0.5, 0.4227], ["Ga", 0.0, 0.8333, 0.4227], ["Ga", 1.0, 0.3333, 0.4227], ["N", 0.0, 0.5, 0.4094], ["N", 0.1667, 0.8333, 0.4094], ["N", 0.0, 0.0, 0.4094], ["N", 0.1667, 0.3333, 0.4094], ["N", 0.3333, 0.6667, 0.4094], ["N", 0.3333, 0.1667, 0.4094], ["N", 0.5, 0.5, 0.4094], ["N", 0.6667, 0.8333, 0.4094], ["N", 0.5, 0.0, 0.4094], ["N", 0.6667, 0.3333, 0.4094], ["N", 0.8333, 0.6667, 0.4094], ["N", 0.8333, 0.1667, 0.4094], ["Ga", 0.0, 0.5, 0.3686], ["Ga", 0.1667, 0.8333, 0.3686], ["Ga", 0.0, 0.0, 0.3686], ["Ga", 0.1667, 0.3333, 0.3686], ["Ga", 0.3333, 0.6667, 0.3686], ["Ga", 0.3333, 0.1667, 0.3686], ["Ga", 0.5, 0.5, 0.3686], ["Ga", 0.6667, 0.8333, 0.3686], ["Ga", 0.5, 0.0, 0.3686], ["Ga", 0.6667, 0.3333, 0.3686], ["Ga", 0.8333, 0.6667, 0.3686], ["Ga", 0.8333, 0.1667, 0.3686], ["N", 0.1667, 0.6667, 0.3552], ["N", 0.3333, 1.0, 0.3552], ["N", 0.1667, 0.1667, 0.3552], ["N", 0.3333, 0.5, 0.3552], ["N", 0.5, 0.8333, 0.3552], ["N", 0.5, 0.3333, 0.3552], ["N", 0.6667, 0.6667, 0.3552], ["N", 0.8333, 1.0, 0.3552], ["N", 0.6667, 0.1667, 0.3552], ["N", 0.8333, 0.5, 0.3552], ["N", 0.0, 0.8333, 0.3552], ["N", 1.0, 0.3333, 0.3552], ["H", 0.3333, 1.0, 0.3339], ["H", 0.1667, 0.1667, 0.3339], ["H", 0.3333, 0.5, 0.3339], ["H", 0.5, 0.8333, 0.3339], ["H", 0.6667, 0.6667, 0.3339], ["H", 0.6667, 0.1667, 0.3339], ["H", 0.8333, 0.5, 0.3339], ["H", 0.0, 0.8333, 0.3339], ["H", 1.0, 0.3333, 0.3339], ["Ga", 0.0021, 0.5069, 0.9995], ["Ga", 0.1718, 0.8379, 0.9989], ["Ga", 1.0, 0.9996, 0.9992], ["Ga", 0.1638, 0.3347, 0.0084], ["Ga", 0.3285, 0.6665, 0.9987], ["Ga", 0.3362, 0.1747, 0.9977], ["Ga", 0.5023, 0.5066, 0.9976], ["Ga", 0.67, 0.8374, 0.0064], ["Ga", 0.5036, 0.0154, 0.9981], ["Ga", 0.6729, 0.3414, 0.9983], ["Ga", 0.8421, 0.671, 0.9998], ["Ga", 0.839, 0.1734, 0.9978], ["N", 0.1689, 0.6713, 0.0136], ["N", 0.3363, 0.0078, 0.0127], ["N", 0.1655, 0.1673, 0.0135], ["N", 0.3338, 0.5036, 0.0133], ["N", 0.5006, 0.8389, 0.0106], ["N", 0.5039, 0.3411, 0.0122], ["N", 0.6708, 0.6704, 0.0133], ["N", 0.8365, 0.0052, 0.0133], ["N", 0.6726, 0.1728, 0.0125], ["N", 0.836, 0.504, 0.0137], ["N", 0.0053, 0.8379, 0.0133], ["N", 0.9997, 0.3393, 0.0145], ["Ga", 0.1663, 0.6673, 0.054], ["Ga", 0.3335, 0.0009, 0.0535], ["Ga", 0.1671, 0.1646, 0.0548], ["Ga", 0.3358, 0.5024, 0.0548], ["Ga", 0.4984, 0.8346, 0.0541], ["Ga", 0.5009, 0.334, 0.0531], ["Ga", 0.6675, 0.6652, 0.0546], ["Ga", 0.8358, 0.0027, 0.0546], ["Ga", 0.6674, 0.1678, 0.0533], ["Ga", 0.8332, 0.4999, 0.054], ["Ga", 0.0009, 0.8335, 0.0539], ["Ga", 0.9977, 0.3342, 0.0552], ["N", 0.0, 0.5, 0.0675], ["N", 0.1667, 0.8333, 0.0675], ["N", 0.0, 0.0, 0.0675], ["N", 0.1667, 0.3333, 0.0675], ["N", 0.3333, 0.6667, 0.0675], ["N", 0.3333, 0.1667, 0.0675], ["N", 0.5, 0.5, 0.0675], ["N", 0.6667, 0.8333, 0.0675], ["N", 0.5, 0.0, 0.0675], ["N", 0.6667, 0.3333, 0.0675], ["N", 0.8333, 0.6667, 0.0675], ["N", 0.8333, 0.1667, 0.0675], ["Ga", 0.0, 0.5, 0.1083], ["Ga", 0.1667, 0.8333, 0.1083], ["Ga", 0.0, 0.0, 0.1083], ["Ga", 0.1667, 0.3333, 0.1083], ["Ga", 0.3333, 0.6667, 0.1083], ["Ga", 0.3333, 0.1667, 0.1083], ["Ga", 0.5, 0.5, 0.1083], ["Ga", 0.6667, 0.8333, 0.1083], ["Ga", 0.5, 0.0, 0.1083], ["Ga", 0.6667, 0.3333, 0.1083], ["Ga", 0.8333, 0.6667, 0.1083], ["Ga", 0.8333, 0.1667, 0.1083], ["N", 0.1667, 0.6667, 0.1217], ["N", 0.3333, 1.0, 0.1217], ["N", 0.1667, 0.1667, 0.1217], ["N", 0.3333, 0.5, 0.1217], ["N", 0.5, 0.8333, 0.1217], ["N", 0.5, 0.3333, 0.1217], ["N", 0.6667, 0.6667, 0.1217], ["N", 0.8333, 1.0, 0.1217], ["N", 0.6667, 0.1667, 0.1217], ["N", 0.8333, 0.5, 0.1217], ["N", 0.0, 0.8333, 0.1217], ["N", 1.0, 0.3333, 0.1217], ["Ga", 0.1667, 0.6667, 0.1625], ["Ga", 0.3333, 1.0, 0.1625], ["Ga", 0.1667, 0.1667, 0.1625], ["Ga", 0.3333, 0.5, 0.1625], ["Ga", 0.5, 0.8333, 0.1625], ["Ga", 0.5, 0.3333, 0.1625], ["Ga", 0.6667, 0.6667, 0.1625], ["Ga", 0.8333, 1.0, 0.1625], ["Ga", 0.6667, 0.1667, 0.1625], ["Ga", 0.8333, 0.5, 0.1625], ["Ga", 0.0, 0.8333, 0.1625], ["Ga", 1.0, 0.3333, 0.1625], ["N", 0.0, 0.5, 0.1759], ["N", 0.1667, 0.8333, 0.1759], ["N", 0.0, 0.0, 0.1759], ["N", 0.1667, 0.3333, 0.1759], ["N", 0.3333, 0.6667, 0.1759], ["N", 0.3333, 0.1667, 0.1759], ["N", 0.5, 0.5, 0.1759], ["N", 0.6667, 0.8333, 0.1759], ["N", 0.5, 0.0, 0.1759], ["N", 0.6667, 0.3333, 0.1759], ["N", 0.8333, 0.6667, 0.1759], ["N", 0.8333, 0.1667, 0.1759], ["Ga", 0.0, 0.5, 0.2167], ["Ga", 0.1667, 0.8333, 0.2167], ["Ga", 0.0, 0.0, 0.2167], ["Ga", 0.1667, 0.3333, 0.2167], ["Ga", 0.3333, 0.6667, 0.2167], ["Ga", 0.3333, 0.1667, 0.2167], ["Ga", 0.5, 0.5, 0.2167], ["Ga", 0.6667, 0.8333, 0.2167], ["Ga", 0.5, 0.0, 0.2167], ["Ga", 0.6667, 0.3333, 0.2167], ["Ga", 0.8333, 0.6667, 0.2167], ["Ga", 0.8333, 0.1667, 0.2167], ["N", 0.1667, 0.6667, 0.23], ["N", 0.3333, 1.0, 0.23], ["N", 0.1667, 0.1667, 0.23], ["N", 0.3333, 0.5, 0.23], ["N", 0.5, 0.8333, 0.23], ["N", 0.5, 0.3333, 0.23], ["N", 0.6667, 0.6667, 0.23], ["N", 0.8333, 1.0, 0.23], ["N", 0.6667, 0.1667, 0.23], ["N", 0.8333, 0.5, 0.23], ["N", 0.0, 0.8333, 0.23], ["N", 1.0, 0.3333, 0.23], ["H", 0.3333, 1.0, 0.2513], ["H", 0.1667, 0.1667, 0.2513], ["H", 0.3333, 0.5, 0.2513], ["H", 0.5, 0.8333, 0.2513], ["H", 0.6667, 0.6667, 0.2513], ["H", 0.6667, 0.1667, 0.2513], ["H", 0.8333, 0.5, 0.2513], ["H", 0.0, 0.8333, 0.2513], ["H", 1.0, 0.3333, 0.2513], ["O", 0.8154, 0.1933, 0.7677], ["O", 0.0624, 0.1202, 0.7828], ["O", 0.7308, 0.3423, 0.7263], ["Y", 0.9718, 0.2456, 0.8035], ["Y", 0.4017, 0.4683, 0.8239], ["Y", 0.5101, 0.2153, 0.9337], ["N", 0.8154, 0.0106, 0.731], ["N", 0.259, 0.0334, 0.8431], ["Y", 0.0966, 0.8177, 0.7102], ["O", 0.6592, 0.3057, 0.6209], ["N", 0.3025, 0.7573, 0.7981], ["O", 0.7066, 0.8655, 0.9409], ["Y", 0.4606, 0.1662, 0.7097], ["Y", 0.4625, 0.6322, 0.8847], ["N", 0.1112, 0.1701, 0.91], ["N", 0.5432, 0.0352, 0.7894], ["O", 0.5226, 0.9979, 0.6219], ["Y", 0.5061, 0.8593, 0.8197], ["Zr", 0.6175, 0.4443, 0.8806], ["N", 0.4971, 0.544, 0.9593], ["O", 0.9597, 0.6225, 0.6781], ["O", 0.6886, 0.3422, 0.9601], ["O", 0.4776, 0.3406, 0.847], ["N", 0.3286, 0.6351, 0.6838], ["Y", 0.8223, 0.4233, 0.6531], ["O", 0.1352, 0.9422, 0.7488], ["N", 0.69, 0.3193, 0.8952], ["Y", 0.0566, 0.3099, 0.8792], ["Y", 0.3422, 0.9772, 0.6414], ["Y", 0.1635, 0.1074, 0.6669], ["O", 0.4838, 0.5027, 0.6235], ["O", 0.6044, 0.8732, 0.6827], ["O", 0.5007, 0.7664, 0.7423], ["Zr", 0.6842, 0.6658, 0.9417], ["N", 0.326, 0.1886, 0.9589], ["O", 0.6889, 0.8528, 0.7899], ["Y", 0.2847, 0.211, 0.8764], ["Y", 0.6938, 0.517, 0.7069], ["Y", 0.9213, 0.7836, 0.6464], ["N", 0.777, 0.7185, 0.7336], ["O", 0.8402, 0.6731, 0.9616], ["O", 0.34, 0.0691, 0.9036], ["Y", 0.4817, 0.1529, 0.826], ["Zr", 0.6516, 0.9706, 0.7591], ["Y", 0.3043, 0.3545, 0.9396], ["N", 0.5321, 0.0231, 0.8544], ["N", 0.6891, 0.6471, 0.8989], ["O", 0.61, 0.5584, 0.7994], ["O", 0.995, 0.9911, 0.9608], ["Zr", 0.7339, 0.7273, 0.8231], ["N", 0.3314, 0.1652, 0.6289], ["O", 0.8878, 0.3002, 0.8447], ["Y", 0.891, 0.2399, 0.7226], ["Zr", 0.9009, 0.0689, 0.933], ["O", 0.8045, 0.6006, 0.8491], ["O", 0.9216, 0.81, 0.8005], ["Y", 0.31, 0.9103, 0.8758], ["N", 0.835, 0.1538, 0.9003], ["N", 0.5801, 0.3341, 0.6754], ["O", 0.3416, 0.6782, 0.6243], ["O", 0.2732, 0.1981, 0.7083], ["Zr", 0.4097, 0.8145, 0.7073], ["Y", 0.9031, 0.7622, 0.8814], ["O", 0.8587, 0.2406, 0.6727], ["Y", 0.1684, 0.6464, 0.6517], ["Y", 0.218, 0.5835, 0.7701], ["Y", 0.2472, 0.2291, 0.754], ["Y", 0.6499, 0.2544, 0.7679], ["O", 0.5094, 0.0301, 0.959], ["O", 0.3216, 0.6757, 0.9603], ["O", 0.0983, 0.2158, 0.8382], ["O", 0.5256, 0.021, 0.7319], ["Y", 0.5639, 0.6195, 0.7591], ["Y", 0.6888, 0.0284, 0.6482], ["Zr", 0.7807, 0.8491, 0.7021], ["O", 0.0085, 0.0202, 0.6278], ["O", 0.0528, 0.4699, 0.9057], ["N", 0.0103, 0.4656, 0.627], ["Y", 0.1517, 0.6619, 0.9324], ["N", 0.1365, 0.8113, 0.6284], ["N", 0.5401, 0.6857, 0.8418], ["O", 0.6939, 0.6718, 0.6748], ["O", 0.691, 0.3379, 0.8094], ["O", 0.8324, 0.1485, 0.6174], ["O", 0.177, 0.8364, 0.9607], ["O", 0.3811, 0.7701, 0.903], ["O", 0.0994, 0.7996, 0.9013], ["Y", 0.0661, 0.0105, 0.8247], ["O", 0.1902, 0.3115, 0.6643], ["O", 0.4196, 0.1853, 0.7595], ["N", 0.8833, 0.1903, 0.96], ["O", 0.0062, 0.5127, 0.9616], ["O", 0.3264, 0.4547, 0.7791], ["Y", 0.8838, 0.4804, 0.8245], ["O", 0.7966, 0.5928, 0.6233], ["Y", 0.0152, 0.2785, 0.6398], ["Y", 0.2907, 0.4271, 0.7018], ["Y", 0.3257, 0.927, 0.7678], ["Zr", 0.5146, 0.3454, 0.6375], ["O", 0.8797, 0.8875, 0.851], ["Y", 0.5111, 0.6777, 0.6514], ["Zr", 0.7197, 0.1796, 0.8721], ["O", 0.2934, 0.4446, 0.8672], ["O", 0.6748, 0.8422, 0.625], ["O", 0.1203, 0.3506, 0.7314], ["O", 0.487, 0.4645, 0.7257], ["O", 0.2356, 0.7454, 0.736], ["N", 0.9797, 0.9146, 0.6865], ["Y", 0.8605, 0.3465, 0.9335], ["Y", 0.9264, 0.9066, 0.7614], ["N", 0.3185, 0.9371, 0.6877], ["Y", 0.5006, 0.85, 0.9421], ["Y", 0.1626, 0.9924, 0.936], ["N", 0.4511, 0.3691, 0.9063], ["O", 0.0244, 0.4564, 0.7944]]}, "structure_after_r2scan": {"lattice_angstrom": [[9.567, 5.524, 0.0], [-9.567, 5.524, 0.0], [0.0, 0.0, 47.941]], "sites_fractional": [["Ga", 0.002, 0.4957, 0.5886], ["Ga", 0.1527, 0.8222, 0.589], ["Ga", 0.9962, 0.9979, 0.5889], ["Ga", 0.1686, 0.3323, 0.5763], ["Ga", 0.3323, 0.6723, 0.5868], ["Ga", 0.3287, 0.16, 0.5885], ["Ga", 0.4972, 0.5032, 0.5848], ["Ga", 0.6685, 0.8326, 0.5867], ["Ga", 0.5049, 0.9978, 0.5835], ["Ga", 0.6699, 0.3278, 0.5826], ["Ga", 0.824, 0.6488, 0.5861], ["Ga", 0.8313, 0.1598, 0.5813], ["N", 0.1632, 0.6634, 0.5727], ["N", 0.3298, 0.994, 0.5739], ["N", 0.1654, 0.1618, 0.5726], ["N", 0.3323, 0.5039, 0.5716], ["N", 0.5018, 0.8297, 0.5715], ["N", 0.4971, 0.3315, 0.5732], ["N", 0.6654, 0.6643, 0.5723], ["N", 0.8341, 0.9934, 0.5712], ["N", 0.6667, 0.1625, 0.5695], ["N", 0.8375, 0.4935, 0.5712], ["N", 0.9905, 0.8275, 0.5738], ["N", 0.0003, 0.3312, 0.5709], ["Ga", 0.1659, 0.6667, 0.5322], ["Ga", 0.3319, 0.9982, 0.5324], ["Ga", 0.1661, 0.1626, 0.5308], ["Ga", 0.3357, 0.5036, 0.5303], ["Ga", 0.5007, 0.8327, 0.5312], ["Ga", 0.4989, 0.3327, 0.5318], ["Ga", 0.6678, 0.6675, 0.5316], ["Ga", 0.8336, 0.9975, 0.5311], ["Ga", 0.666, 0.1659, 0.5297], ["Ga", 0.835, 0.5002, 0.5311], ["Ga", 0.9987, 0.8323, 0.5326], ["Ga", 0.9983, 0.3345, 0.53], ["N", 0.0, 0.5, 0.5177], ["N", 0.1667, 0.8333, 0.5177], ["N", 0.0, 0.0, 0.5177], ["N", 0.1667, 0.3333, 0.5177], ["N", 0.3333, 0.6667, 0.5177], ["N", 0.3333, 0.1667, 0.5177], ["N", 0.5, 0.5, 0.5177], ["N", 0.6667, 0.8333, 0.5177], ["N", 0.5, 0.0, 0.5177], ["N", 0.6667, 0.3333, 0.5177], ["N", 0.8333, 0.6667, 0.5177], ["N", 0.8333, 0.1667, 0.5177], ["Ga", 0.0, 0.5, 0.4769], ["Ga", 0.1667, 0.8333, 0.4769], ["Ga", 0.0, 0.0, 0.4769], ["Ga", 0.1667, 0.3333, 0.4769], ["Ga", 0.3333, 0.6667, 0.4769], ["Ga", 0.3333, 0.1667, 0.4769], ["Ga", 0.5, 0.5, 0.4769], ["Ga", 0.6667, 0.8333, 0.4769], ["Ga", 0.5, 0.0, 0.4769], ["Ga", 0.6667, 0.3333, 0.4769], ["Ga", 0.8333, 0.6667, 0.4769], ["Ga", 0.8333, 0.1667, 0.4769], ["N", 0.1667, 0.6667, 0.4636], ["N", 0.3333, 1.0, 0.4636], ["N", 0.1667, 0.1667, 0.4636], ["N", 0.3333, 0.5, 0.4636], ["N", 0.5, 0.8333, 0.4636], ["N", 0.5, 0.3333, 0.4636], ["N", 0.6667, 0.6667, 0.4636], ["N", 0.8333, 1.0, 0.4636], ["N", 0.6667, 0.1667, 0.4636], ["N", 0.8333, 0.5, 0.4636], ["N", 0.0, 0.8333, 0.4636], ["N", 1.0, 0.3333, 0.4636], ["Ga", 0.1667, 0.6667, 0.4227], ["Ga", 0.3333, 1.0, 0.4227], ["Ga", 0.1667, 0.1667, 0.4227], ["Ga", 0.3333, 0.5, 0.4227], ["Ga", 0.5, 0.8333, 0.4227], ["Ga", 0.5, 0.3333, 0.4227], ["Ga", 0.6667, 0.6667, 0.4227], ["Ga", 0.8333, 1.0, 0.4227], ["Ga", 0.6667, 0.1667, 0.4227], ["Ga", 0.8333, 0.5, 0.4227], ["Ga", 0.0, 0.8333, 0.4227], ["Ga", 1.0, 0.3333, 0.4227], ["N", 0.0, 0.5, 0.4094], ["N", 0.1667, 0.8333, 0.4094], ["N", 0.0, 0.0, 0.4094], ["N", 0.1667, 0.3333, 0.4094], ["N", 0.3333, 0.6667, 0.4094], ["N", 0.3333, 0.1667, 0.4094], ["N", 0.5, 0.5, 0.4094], ["N", 0.6667, 0.8333, 0.4094], ["N", 0.5, 0.0, 0.4094], ["N", 0.6667, 0.3333, 0.4094], ["N", 0.8333, 0.6667, 0.4094], ["N", 0.8333, 0.1667, 0.4094], ["Ga", 0.0, 0.5, 0.3686], ["Ga", 0.1667, 0.8333, 0.3686], ["Ga", 0.0, 0.0, 0.3686], ["Ga", 0.1667, 0.3333, 0.3686], ["Ga", 0.3333, 0.6667, 0.3686], ["Ga", 0.3333, 0.1667, 0.3686], ["Ga", 0.5, 0.5, 0.3686], ["Ga", 0.6667, 0.8333, 0.3686], ["Ga", 0.5, 0.0, 0.3686], ["Ga", 0.6667, 0.3333, 0.3686], ["Ga", 0.8333, 0.6667, 0.3686], ["Ga", 0.8333, 0.1667, 0.3686], ["N", 0.1667, 0.6667, 0.3552], ["N", 0.3333, 1.0, 0.3552], ["N", 0.1667, 0.1667, 0.3552], ["N", 0.3333, 0.5, 0.3552], ["N", 0.5, 0.8333, 0.3552], ["N", 0.5, 0.3333, 0.3552], ["N", 0.6667, 0.6667, 0.3552], ["N", 0.8333, 1.0, 0.3552], ["N", 0.6667, 0.1667, 0.3552], ["N", 0.8333, 0.5, 0.3552], ["N", 0.0, 0.8333, 0.3552], ["N", 1.0, 0.3333, 0.3552], ["H", 0.3333, 1.0, 0.3339], ["H", 0.1667, 0.1667, 0.3339], ["H", 0.3333, 0.5, 0.3339], ["H", 0.5, 0.8333, 0.3339], ["H", 0.6667, 0.6667, 0.3339], ["H", 0.6667, 0.1667, 0.3339], ["H", 0.8333, 0.5, 0.3339], ["H", 0.0, 0.8333, 0.3339], ["H", 1.0, 0.3333, 0.3339], ["Ga", 0.0016, 0.5067, 0.9998], ["Ga", 0.1704, 0.8369, 0.9991], ["Ga", 0.9967, 0.9978, 0.9991], ["Ga", 0.1616, 0.3338, 0.0084], ["Ga", 0.3299, 0.6684, 0.9984], ["Ga", 0.3333, 0.1727, 0.9979], ["Ga", 0.4997, 0.5022, 0.999], ["Ga", 0.6709, 0.8396, 0.9989], ["Ga", 0.502, 0.0131, 0.9988], ["Ga", 0.6711, 0.339, 0.999], ["Ga", 0.8392, 0.6686, 0.9998], ["Ga", 0.8414, 0.1744, 0.9985], ["N", 0.1689, 0.6712, 0.0136], ["N", 0.3345, 0.0065, 0.013], ["N", 0.1626, 0.1659, 0.0136], ["N", 0.3317, 0.5033, 0.0135], ["N", 0.5012, 0.8389, 0.0109], ["N", 0.5021, 0.3368, 0.013], ["N", 0.6697, 0.6724, 0.0126], ["N", 0.834, 0.0036, 0.0129], ["N", 0.6724, 0.1715, 0.0127], ["N", 0.8351, 0.5029, 0.0139], ["N", 0.0035, 0.8364, 0.0132], ["N", 0.9996, 0.3409, 0.0151], ["Ga", 0.1668, 0.6673, 0.0538], ["Ga", 0.3335, 0.0007, 0.0535], ["Ga", 0.1665, 0.1641, 0.0547], ["Ga", 0.3352, 0.5026, 0.0547], ["Ga", 0.5009, 0.8349, 0.0529], ["Ga", 0.5006, 0.3335, 0.0534], ["Ga", 0.6678, 0.6681, 0.0535], ["Ga", 0.8332, 0.0003, 0.0536], ["Ga", 0.6674, 0.1675, 0.0534], ["Ga", 0.8331, 0.5001, 0.054], ["Ga", 0.0007, 0.8332, 0.0537], ["Ga", 0.9975, 0.3343, 0.0553], ["N", 0.0, 0.5, 0.0675], ["N", 0.1667, 0.8333, 0.0675], ["N", 0.0, 0.0, 0.0675], ["N", 0.1667, 0.3333, 0.0675], ["N", 0.3333, 0.6667, 0.0675], ["N", 0.3333, 0.1667, 0.0675], ["N", 0.5, 0.5, 0.0675], ["N", 0.6667, 0.8333, 0.0675], ["N", 0.5, 0.0, 0.0675], ["N", 0.6667, 0.3333, 0.0675], ["N", 0.8333, 0.6667, 0.0675], ["N", 0.8333, 0.1667, 0.0675], ["Ga", 0.0, 0.5, 0.1083], ["Ga", 0.1667, 0.8333, 0.1083], ["Ga", 0.0, 0.0, 0.1083], ["Ga", 0.1667, 0.3333, 0.1083], ["Ga", 0.3333, 0.6667, 0.1083], ["Ga", 0.3333, 0.1667, 0.1083], ["Ga", 0.5, 0.5, 0.1083], ["Ga", 0.6667, 0.8333, 0.1083], ["Ga", 0.5, 0.0, 0.1083], ["Ga", 0.6667, 0.3333, 0.1083], ["Ga", 0.8333, 0.6667, 0.1083], ["Ga", 0.8333, 0.1667, 0.1083], ["N", 0.1667, 0.6667, 0.1217], ["N", 0.3333, 1.0, 0.1217], ["N", 0.1667, 0.1667, 0.1217], ["N", 0.3333, 0.5, 0.1217], ["N", 0.5, 0.8333, 0.1217], ["N", 0.5, 0.3333, 0.1217], ["N", 0.6667, 0.6667, 0.1217], ["N", 0.8333, 1.0, 0.1217], ["N", 0.6667, 0.1667, 0.1217], ["N", 0.8333, 0.5, 0.1217], ["N", 0.0, 0.8333, 0.1217], ["N", 1.0, 0.3333, 0.1217], ["Ga", 0.1667, 0.6667, 0.1625], ["Ga", 0.3333, 1.0, 0.1625], ["Ga", 0.1667, 0.1667, 0.1625], ["Ga", 0.3333, 0.5, 0.1625], ["Ga", 0.5, 0.8333, 0.1625], ["Ga", 0.5, 0.3333, 0.1625], ["Ga", 0.6667, 0.6667, 0.1625], ["Ga", 0.8333, 1.0, 0.1625], ["Ga", 0.6667, 0.1667, 0.1625], ["Ga", 0.8333, 0.5, 0.1625], ["Ga", 0.0, 0.8333, 0.1625], ["Ga", 1.0, 0.3333, 0.1625], ["N", 0.0, 0.5, 0.1759], ["N", 0.1667, 0.8333, 0.1759], ["N", 0.0, 0.0, 0.1759], ["N", 0.1667, 0.3333, 0.1759], ["N", 0.3333, 0.6667, 0.1759], ["N", 0.3333, 0.1667, 0.1759], ["N", 0.5, 0.5, 0.1759], ["N", 0.6667, 0.8333, 0.1759], ["N", 0.5, 0.0, 0.1759], ["N", 0.6667, 0.3333, 0.1759], ["N", 0.8333, 0.6667, 0.1759], ["N", 0.8333, 0.1667, 0.1759], ["Ga", 0.0, 0.5, 0.2167], ["Ga", 0.1667, 0.8333, 0.2167], ["Ga", 0.0, 0.0, 0.2167], ["Ga", 0.1667, 0.3333, 0.2167], ["Ga", 0.3333, 0.6667, 0.2167], ["Ga", 0.3333, 0.1667, 0.2167], ["Ga", 0.5, 0.5, 0.2167], ["Ga", 0.6667, 0.8333, 0.2167], ["Ga", 0.5, 0.0, 0.2167], ["Ga", 0.6667, 0.3333, 0.2167], ["Ga", 0.8333, 0.6667, 0.2167], ["Ga", 0.8333, 0.1667, 0.2167], ["N", 0.1667, 0.6667, 0.23], ["N", 0.3333, 1.0, 0.23], ["N", 0.1667, 0.1667, 0.23], ["N", 0.3333, 0.5, 0.23], ["N", 0.5, 0.8333, 0.23], ["N", 0.5, 0.3333, 0.23], ["N", 0.6667, 0.6667, 0.23], ["N", 0.8333, 1.0, 0.23], ["N", 0.6667, 0.1667, 0.23], ["N", 0.8333, 0.5, 0.23], ["N", 0.0, 0.8333, 0.23], ["N", 1.0, 0.3333, 0.23], ["H", 0.3333, 1.0, 0.2513], ["H", 0.1667, 0.1667, 0.2513], ["H", 0.3333, 0.5, 0.2513], ["H", 0.5, 0.8333, 0.2513], ["H", 0.6667, 0.6667, 0.2513], ["H", 0.6667, 0.1667, 0.2513], ["H", 0.8333, 0.5, 0.2513], ["H", 0.0, 0.8333, 0.2513], ["H", 1.0, 0.3333, 0.2513], ["O", 0.8077, 0.1969, 0.7656], ["O", 0.0408, 0.1098, 0.7841], ["O", 0.6682, 0.332, 0.7284], ["Y", 0.9559, 0.2411, 0.8043], ["Y", 0.3895, 0.4681, 0.8249], ["Y", 0.5002, 0.2167, 0.9344], ["N", 0.8095, 0.0004, 0.7322], ["N", 0.2421, 0.0354, 0.8455], ["Y", 0.0891, 0.8149, 0.7104], ["O", 0.6618, 0.3082, 0.6205], ["N", 0.2875, 0.7708, 0.8012], ["O", 0.681, 0.85, 0.9574], ["Y", 0.4718, 0.1669, 0.7067], ["Y", 0.4466, 0.6288, 0.8854], ["N", 0.0974, 0.1708, 0.9111], ["N", 0.5444, 0.0291, 0.7896], ["O", 0.5308, 0.0041, 0.6217], ["Y", 0.4939, 0.8605, 0.8213], ["Zr", 0.6049, 0.4447, 0.8818], ["N", 0.4873, 0.5209, 0.9608], ["O", 0.9619, 0.6272, 0.678], ["O", 0.6821, 0.3366, 0.961], ["O", 0.4667, 0.3388, 0.8485], ["N", 0.3184, 0.6256, 0.6853], ["Y", 0.8197, 0.4316, 0.6529], ["O", 0.1258, 0.9496, 0.7489], ["N", 0.6795, 0.3224, 0.8961], ["Y", 0.0431, 0.3057, 0.879], ["Y", 0.3433, 0.9711, 0.6403], ["Y", 0.1646, 0.1011, 0.6663], ["O", 0.4773, 0.502, 0.6235], ["O", 0.5944, 0.8719, 0.683], ["O", 0.489, 0.7682, 0.744], ["Zr", 0.6705, 0.658, 0.945], ["N", 0.3128, 0.1834, 0.9595], ["O", 0.6818, 0.8446, 0.7896], ["Y", 0.2737, 0.2101, 0.8774], ["Y", 0.6733, 0.5149, 0.708], ["Y", 0.9168, 0.7866, 0.6463], ["N", 0.7721, 0.7152, 0.7338], ["O", 0.8319, 0.6618, 0.9616], ["O", 0.3308, 0.0669, 0.9048], ["Y", 0.4579, 0.1532, 0.8252], ["Zr", 0.6409, 0.9673, 0.7597], ["Y", 0.2913, 0.3508, 0.9406], ["N", 0.5151, 0.0248, 0.8545], ["N", 0.6726, 0.656, 0.9018], ["O", 0.5972, 0.5525, 0.8011], ["O", 0.9809, 0.9772, 0.9606], ["Zr", 0.7207, 0.7241, 0.8239], ["N", 0.3325, 0.1617, 0.6288], ["O", 0.8718, 0.2924, 0.8468], ["Y", 0.8969, 0.2202, 0.7232], ["Zr", 0.9043, 0.0762, 0.9343], ["O", 0.7876, 0.5977, 0.8517], ["O", 0.9104, 0.8011, 0.8025], ["Y", 0.2946, 0.9096, 0.8757], ["N", 0.801, 0.1316, 0.9033], ["N", 0.5809, 0.3381, 0.6737], ["O", 0.3422, 0.6904, 0.6249], ["O", 0.2828, 0.1872, 0.708], ["Zr", 0.3994, 0.8078, 0.7079], ["Y", 0.8872, 0.7631, 0.8832], ["O", 0.8548, 0.2407, 0.6744], ["Y", 0.165, 0.6514, 0.6531], ["Y", 0.2032, 0.5943, 0.7743], ["Y", 0.2195, 0.1836, 0.7531], ["Y", 0.6364, 0.248, 0.77], ["O", 0.5032, 0.0317, 0.9598], ["O", 0.3248, 0.6792, 0.9598], ["O", 0.0805, 0.2132, 0.8386], ["O", 0.5133, 0.0196, 0.7327], ["Y", 0.5438, 0.6163, 0.7618], ["Y", 0.6913, 0.0251, 0.6483], ["Zr", 0.7766, 0.8446, 0.7028], ["O", 0.0071, 0.0111, 0.6276], ["O", 0.0393, 0.4649, 0.9057], ["N", 0.0107, 0.4697, 0.6276], ["Y", 0.1461, 0.6601, 0.9319], ["N", 0.133, 0.8125, 0.6282], ["N", 0.5268, 0.6836, 0.8428], ["O", 0.6842, 0.6712, 0.6749], ["O", 0.6799, 0.3311, 0.8116], ["O", 0.842, 0.1495, 0.6185], ["O", 0.1751, 0.8343, 0.9609], ["O", 0.3672, 0.7672, 0.903], ["O", 0.0858, 0.7963, 0.9021], ["Y", 0.0504, 0.0073, 0.826], ["O", 0.1864, 0.3018, 0.6657], ["O", 0.3943, 0.1699, 0.7729], ["N", 0.902, 0.2053, 0.9613], ["O", 0.0053, 0.5123, 0.9619], ["O", 0.3275, 0.4936, 0.7827], ["Y", 0.8687, 0.4758, 0.8275], ["O", 0.7937, 0.5937, 0.6235], ["Y", 0.0141, 0.2849, 0.6426], ["Y", 0.286, 0.4174, 0.7033], ["Y", 0.3218, 0.9306, 0.7687], ["Zr", 0.5133, 0.3452, 0.6362], ["O", 0.8641, 0.8849, 0.8521], ["Y", 0.5044, 0.6765, 0.6522], ["Zr", 0.7005, 0.1743, 0.8734], ["O", 0.2768, 0.4394, 0.8683], ["O", 0.6743, 0.8392, 0.6254], ["O", 0.117, 0.3145, 0.7326], ["O", 0.4755, 0.4686, 0.7271], ["O", 0.2234, 0.7466, 0.7372], ["N", 0.9756, 0.9149, 0.6867], ["Y", 0.8524, 0.3458, 0.9345], ["Y", 0.9071, 0.8936, 0.7635], ["N", 0.3078, 0.9203, 0.686], ["Y", 0.4959, 0.8588, 0.941], ["Y", 0.154, 0.9847, 0.9364], ["N", 0.4387, 0.3676, 0.9074], ["O", 0.0107, 0.4545, 0.7975]]}, "definitions": "The barrier for holes is the channel's valence edge less the insulator's, and that for electrons is the insulator's conduction edge less the channel's. By our own rule, the glass's valence edge passes over one filled level for every 20 anions, which in oxides usually puts it 0.2 to 0.7 eV under the highest, and with nitrogen can put it further. Its conduction edge passes over up to as many empty levels that are spread over fewer than ten atoms.", "run_times": ["r²SCAN and HSE06 on the channel's crystal (4 atoms): 11 s on 16 vCPUs (Intel Xeon).", "melt, quench and vibrations of the glass with PET-MAD, 6 runs (98 atoms): 1,436 to 1,898 s each on 4 vCPUs (AMD EPYC).", "r²SCAN relaxation of the glass in the DFT code, 6 runs (98 atoms): 156 to 462 s each on 16 vCPUs (AMD EPYC, Intel Xeon).", "levels of the glass in the DFT code, once with HSE06 and twice with dielectric-dependent PBE0, 6 runs (98 atoms): 207 to 1,014 s each on 16 vCPUs (AMD EPYC).", "melt and quench of the insulator on the channel with PET-MAD, 10 runs (283 atoms): 673 to 2,018 s each on 16 vCPUs (AMD EPYC, Intel Xeon).", "r²SCAN relaxation of the stack in the DFT code, 10 runs (373 atoms): 338 to 889 s each on 16 vCPUs (AMD EPYC, Intel Xeon)."]}